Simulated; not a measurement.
{"formula": "Fe7C3", "space_group": "P6_3mc", "property": "Bader charges", "method": {"name": "r²SCAN, with Bader's analysis of the density", "program": "our DFT code", "known_error": "In our tests on over 100 crystals, our DFT code's and VASP's mean charges of an element differed by 0.01 e in the median, and by about 0.3 e at most, in perchlorates, where our DFT code's match a calculation with all the electrons."}, "notes": ["Sites are numbered by element in the order of the structure's list, and are given only where an element's atoms differ by 0.05 e or more.", "A Bader charge is not an oxidation state: in a salt it's usually smaller, and in an alloy it also counts how the atoms share the space.", "Our own script averages the atoms' charges, and gives any maximum of the density on a bond between two like atoms of a non-metal or metalloid to those atoms.", "Electrons between the atoms, as in an electride, count as an atom's unless the density has a maximum there.", "The remaining notes are on the crystal's structure and ground state.", "A real form can lie above another if it is made at high pressure or temperature. DFT can also misrank two forms, as r²SCAN puts rutile above anatase, and hcp Co above bcc.", "r²SCAN puts the magnetic metals Cr, Fe and Co too low in energy beside many of their compounds, so one that has been made can seem unstable, most of all where that element is among its competing phases.", "r²SCAN can give a metal moments that are too large, or that the real one lacks, and can choose the wrong order."], "caution": "The crystal's structure or ground state is in some doubt; see the notes after the results.", "structure": {"cell": {"a": 6.839, "c": 4.508}, "sites": [["Fe", "2b", "1/3", "2/3", 0], ["Fe", "6c", 0.1233, 0.8767, 0.1716], ["Fe", "6c", 0.4552, 0.5448, 0.4983], ["C", "6c", 0.1845, 0.8155, 0.7754]], "relaxed_in": "r²SCAN", "starting_structure": "a calculated one from the Materials Project"}, "values": {"mean_charges_e": {"Fe": 0.54, "C": -1.26}, "charges_of_unlike_sites_e": {"Fe1": 0.54, "Fe2": 0.57, "Fe3": 0.51}, "mean_basin_volumes_Å3": {"Fe": 9.3, "C": 8.7}}, "ground_state": {"method": "r²SCAN", "program": "our DFT code", "energy_above_hull_meV_per_atom": 200, "magnetic_order": "ferromagnetic"}, "notes_on_the_results": {"notes": ["The remaining notes are on the crystal's structure and ground state.", "Another structure of this formula, one from the Materials Project in space group Pnma, lies 11 meV per atom below the crystal."]}, "run_times": {"this_property": ["Our DFT code, r²SCAN single point with Bader charges (20 atoms, 704 k-points, spin-polarised): 1.9 min on 16 vCPUs (AMD EPYC)."]}}